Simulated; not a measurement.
{"formula": "KEuCu2Te4", "space_group": "P4mm", "property": "surface energy and work function", "of": {"face": "(1 0 1)", "terminations": ["Te, with Cu at 0.59 Å beneath it as cut", "Te, with Te at 0.40 Å and Cu at 0.53 Å beneath it as cut"]}, "method": {"name": "r²SCAN+rVV10 on a slab", "program": "dft", "known_error": "In our r²SCAN tests on four faces of Fe and Ni, work functions were 0.25 to 1.0 eV too low, and Fe's mean surface energy matched measurement; other magnets' are untested."}, "notes": ["The slab was started in the crystal's magnetic order, and no other was tried at the face.", "The surface stress is rough: in our test on one face of a metal, it went from 0.8 to 1.9 N/m with the mesh and the thickness.", "The moments are sizes, for each element's outermost atoms, however deep those lie. Each is within a sphere whose radius is about 0.4 of its atom's shortest bond, so a change in that bond at the face changes the value by that alone.", "The slab's two sides differ, so its energy and stress are their means, and any pair of numbers is in the order of the terminations.", "The slab is bare and stoichiometric. A learned potential (PET-OMat) chose its cut and starting positions, from which r²SCAN+rVV10 relaxed it, with its middle held. A reconstruction may have been missed, and no other thickness was tried.", "The values leave out spin–orbit coupling.", "The remaining notes are on the crystal's structure and ground state.", "r²SCAN puts Eu's filled 4f levels too high, which narrows the gap of a compound of divalent Eu or closes it, and its volume can be 5% too small."], "caution": "Some of these results are doubtful; see the notes after them.", "structure": {"cell": {"a": 4.396, "c": 11.1}, "sites": [["K", "1a", 0, 0, 0], ["Eu", "1b", 0.5, 0.5, 0.4905], ["Cu", "2c", 0.5, 0, 0.7301], ["Te", "1a", 0, 0, 0.5857], ["Te", "1b", 0.5, 0.5, 0.859], ["Te", "2c", 0.5, 0, 0.261]], "relaxed_in": "r²SCAN+rVV10", "starting_structure": "a calculated one from the Materials Project", "slab": {"atoms": 24, "thickness_A": 12.3, "surface_cell": {"a": 4.4, "b": 11.94, "gamma": 90.0}}}, "values": {"mean_surface_energy_J_per_m2": 0.45, "work_function_eV": [4.63, 4.67], "mean_tensile_surface_stress_averaged_over_directions_N_per_m": 0.8, "outer_atoms_move_out_from_slab_middle_A": [{"Te": -0.07}, {"Te": 0.1}], "moment_within_spheres_of_topmost_atoms_μB": [{"Eu": 6.74}, {"Eu": 6.81}], "their_moment_within_spheres_in_the_crystal_μB": [{"Eu": 6.82}, {"Eu": 6.82}]}, "ground_state": {"method": "r²SCAN+rVV10", "program": "dft", "energy_above_hull_meV_per_atom": 23, "magnetic_order": "ferromagnetic", "kind_of_order_is_decided_in_this_method": false}, "notes_on_the_results": {"notes": ["Those differ slightly, which adds to the error of any difference between the runs, and can by itself fail a check.", "The cut breaks 5.7 Eu–Te (3.28 to 3.36 Å), 5.7 K–Te (3.48 to 3.64 Å), 3.8 Cu–Cu (3.11 Å), 3.8 Cu–Te (2.62 to 2.72 Å), 3.8 Te–Te (3.11 Å) and 1.9 Eu–Cu (3.45 Å) bonds per nm², for the two new faces together.", "Another cut of this face gives 0.48 J/m², as the mean of its two sides.", "The remaining notes are on the crystal's structure and ground state.", "The magnetic order is undecided, since the lowest states are too close to rank with confidence.", "r²SCAN+rVV10 can choose the wrong magnetic order in a metal."]}, "run_times": {"this_property": ["The learned potential PET-OMat, first guess at the structure, which DFT may not use (8 atoms): 10 s on 4 vCPUs (Intel Xeon).", "The learned potential PET-OMat, screening and relaxations of candidate slabs, 3 runs (at most 96 atoms): from 32 s (1 face) to 6.0 min (12 faces) on 16 vCPUs (AMD EPYC), summing to 7.4 min.", "r²SCAN+rVV10 relaxation in a fixed cell, 3 runs (24 atoms, 36 k-points, spin-polarised, cell with vacuum): from 2.9 min to 3.4 min (both of those: 6 steps) on 16 vCPUs (AMD EPYC), summing to 9.1 min.", "r²SCAN+rVV10 single point, 7 runs (spin-polarised): from 26 s (8 atoms, 1,014 k-points) to 2.1 min (24 atoms, 65 k-points, cell with vacuum) on 16 vCPUs (AMD EPYC), summing to 9.2 min.", "r²SCAN+rVV10 relaxation in a fixed cell, 2 runs (spin-polarised, cell with vacuum): 1.9 min (8 atoms, 81 k-points, 5 steps) and 4.7 min (16 atoms, 36 k-points, 4 steps) on 16 vCPUs (AMD EPYC).", "r²SCAN+rVV10 single point, 2 runs (spin-polarised, cell with vacuum): 1.7 min (8 atoms, 169 k-points) and 4.5 min (16 atoms, 81 k-points) on 16 vCPUs (AMD EPYC).", "Together these used 10 vCPU-hours.", "These runs were for 5 cuts of its faces together."]}}